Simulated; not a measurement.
{"fragment": "Ti(cyclo[CCHCHCHCH])Cp", "formula": "TiC10H9", "abbreviations": {"Cp": "cyclopentadienyl, C5H5"}, "face": "Al₃Ti(110)", "about": "Part of a network of reactions for the thermal atomic layer deposition of Al3Ti on itself. The slab was cut from the crystal at rev-vdW-DF2's lattice (a = 3.833, c = 8.610 Å), and is 8.1 Å thick, with its lowest 57% of atoms held and Al outermost. In rev-vdW-DF2 it had the lowest surface energy of 23 endings of 9 low-index faces that aren't polar, each in its smallest cell, at chemical potentials midway between those of the film's equilibria with its two neighbouring solids. In rev-vdW-DF2's tests of this slab with Cl, CO and an adatom, a finer k-mesh than the energies' moved an energy of adsorption by up to 0.03 eV (1.9%), a wider cell (where the site was the same) by 0.007 eV (0.5%), and more held layers by 0.07 eV (4.5%), where the percentages are of those energies' mean size.", "method": "Plane-wave PAW DFT. rev-vdW-DF2 made the structures and vibrations, from starts that learned potentials proposed, and r²SCAN+rVV10, optB88-vdW and RPBE are single points on those structures. optB88-vdW is close kin to rev-vdW-DF2, so their agreement shows little, and RPBE has no dispersion, so it binds large fragments too weakly. A star marks what is adsorbed. Each fragment is alone in its cell on a clean face, where a film that grows is crowded and rough. Energies are electronic, with no zero-point energy unless they say so. The slab is Al88Ti24, with its lowest 64 atoms held, in a cell of 1.87 nm² by 27.5 Å, with a dipole correction. Its k-mesh is 2×2 shifted for structures and 2×2 shifted for energies, which are extrapolated from a Gaussian smearing of 0.2 eV. Each energy had a search for lower electronic states. rev-vdW-DF2's also tested for a magnet, and the other methods have spin only where it found one. Free molecules and solids were relaxed in rev-vdW-DF2 too, in cells and meshes of their own, and each method has one cutoff for them and the slab. Atoms count as bonded within 1.22 times the sum of their covalent radii plus 0.1 Å, and hollows of different stacking aren't told apart. Wavenumbers are with the slab held still, so by the reduced mass the stretch of a bond to one of its atoms is too low, by up to about half where that atom is much the lighter.", "search": "The learned potential PET-MAD relaxed 112 starts, which were made by docking it at random sites. It then tried 96 changes to the lowest. Another learned potential relaxed 144 more starts. DFT relaxed 4 of the proposed structures.", "known_errors": ["Against 9 binding energies of H, O and small molecules on Ru, Rh and Ir, derived from measurements, the mean absolute error was 0.33 eV (29% of the mean size) in rev-vdW-DF2, 0.49 (43%) in r²SCAN+rVV10, 0.33 (29%) in optB88-vdW and 0.29 (25%) in RPBE. In rev-vdW-DF2, all of them were too strong. RPBE's error is mostly that of NH₃ and two alkanes, which it binds too weakly or not at all. In rev-vdW-DF2, 7 differences between them of over 0.2 eV (0.61 on average) were 25% off, and 100% had the right sign. So rev-vdW-DF2 missed our pass mark (0.2 eV and 25%, with differences under 50% off and 85% right in sign). Trends between faces are barely tested. No measured case had a halogen, a precursor or a large ligand, or was on Mo or a compound.", "In all 26 whole reactions that were checked against tabulated enthalpies (of metal halides, carbonyls and RuO₄), all four methods put the way from the gaseous precursor to the film too far uphill, by a mean 1.6 to 1.9 eV a molecule (47% to 57% of the mean size). Their spread doesn't show this error, and how it's shared among the steps is unknown.", "A random 75 early fragments were searched again, about three times as hard and from another seed. In rev-vdW-DF2 that found a state over 0.1 eV lower (3% of a mean formation energy) in 6 of them, by at most 0.8 eV. The larger ones among them had had about 50 to 65 starts on PET-MAD, where later ones have 112."], "first_starts_that_became_something_else_on_PET-MAD": {"TiH(cyclo[CCHCHCHCH])2*": 5, "Ti([CH]1[CH][CH][C]([CH]2[CH][CH][CH][CH]2)[CH]1)*": 3}, "formation_energy_eV": {"reaction": "Ti(solid) + 10 CH4(g) → Ti(cyclo[CCHCHCHCH])(Cp)* + 15.5 H2(g)", "rev-vdW-DF2": 9.44, "r²SCAN+rVV10": 10.65, "optB88-vdW": 9.32, "RPBE": 11.95, "range": "2.63 eV, 25% of their mean size (1.33 eV without RPBE)", "signs": "agree"}, "in_rev-vdW-DF2": {"bonded": "Ti to 4 Al and 1 Ti; C to 1 Al (×2)", "bonds_to_the_slab_Å": {"Ti1–Al(s)": [2.78, 2.87, 2.97, 3.1], "Ti1–Ti(s)": [2.81], "C12–Al(s)": [2.06], "C13–Al(s)": [2.25]}, "own_bonds_Å": {"Ti1–C2": 2.42, "Ti1–C4": 2.36, "C2–C4": 1.42, "Ti1–C6": 2.35, "C4–C6": 1.43, "Ti1–C8": 2.39, "C6–C8": 1.42, "Ti1–C10": 2.44, "C2–C10": 1.42, "C8–C10": 1.43, "Ti1–C12": 2.21, "C12–C13": 1.48, "C13–C15": 1.43, "C15–C17": 1.4, "C12–C19": 1.43, "C17–C19": 1.41}, "bader_charge_e": -0.65, "bader_charges_e": {"Ti1": 1.21, "C2": -0.15, "C4": -0.15, "C6": -0.12, "C8": -0.15, "C10": -0.19, "C12": -0.82, "C13": -0.41, "C15": -0.1, "C17": -0.05, "C19": -0.09}, "work_function_eV": {"clean": 4.31, "with_it": 4.09}, "d_band_centre_of_the_bonded_atoms_when_clean_eV": 1.23, "moment_of_the_cell_μB": 0.43, "largest_move_of_a_slab_atom_Å": 0.15, "poses_and_their_eV_above_it_on_the_structures_mesh": [["Ti to 4 Al and 1 Ti; C to 1 Al (×2)", 0.0], ["Ti to 5 Al; C to 1 Al (×2)", 0.05], ["Ti to 2 Al; C to 2 Al and 1 Ti; C to 1 Al (×2)", 0.09], ["Ti to 2 Al; C to 2 Al", 0.25]], "structure_Å": "Ti1 0.00 0.00 1.46; C2 -1.82 0.93 2.76; H3 -2.52 1.65 2.32; C4 -0.59 1.23 3.38; H5 -0.18 2.23 3.53; C6 0.00 0.01 3.81; H7 0.94 -0.10 4.34; C8 -0.86 -1.06 3.42; H9 -0.70 -2.11 3.62; C10 -1.99 -0.48 2.78; H11 -2.89 -1.03 2.48; C12 2.14 0.26 1.93; C13 3.09 -0.86 2.06; H14 2.82 -1.91 1.94; C15 4.21 -0.42 2.84; H16 5.04 -1.05 3.16; C17 4.03 0.94 3.13; H18 4.75 1.58 3.65; C19 2.80 1.35 2.59; H20 2.41 2.37 2.62; Ti(s) -0.28 0.10 -1.33; Al(s) 2.15 1.00 0.01; Al(s) -2.62 -0.71 -0.04; Al(s) -0.50 -2.46 0.08; Al(s) -0.03 2.62 0.05; Al(s) 4.27 -0.77 0.14"}, "run_times": ["a search for a fragment's poses with the learned potential PET-MAD (132 atoms): 1,513 s on 16 vCPUs (Intel Xeon).", "relaxations with a learned potential, and not DFT (132 atoms): 30 s on one shared H100.", "rev-vdW-DF2 relaxation of a slab, 5 runs (112 to 132 atoms): 39 to 827 s each on 16 vCPUs (AMD EPYC, Intel Xeon).", "rev-vdW-DF2 single point on a slab, with a search for lower electronic states, 4 runs (112 to 132 atoms): 21 to 541 s each on 16 vCPUs (AMD EPYC, Intel Xeon).", "r²SCAN+rVV10 single point on a slab, with a search for lower electronic states, 2 runs (112 to 132 atoms): 121 to 2,017 s each on 16 vCPUs (AMD EPYC, Intel Xeon).", "optB88-vdW single point on a slab, with a search for lower electronic states, 2 runs (112 to 132 atoms): 41 to 221 s each on 16 vCPUs (AMD EPYC).", "RPBE single point on a slab, with a search for lower electronic states, 2 runs (112 to 132 atoms): 27 to 140 s each on 16 vCPUs (AMD EPYC).", "rev-vdW-DF2 force constants of an adsorbate by finite differences in the DFT code, 4 runs (132 atoms): 1,193 to 2,218 s each on 16 vCPUs (AMD EPYC, Intel Xeon)."]}